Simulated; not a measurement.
{"formula": "Cs2KI3", "space_group": "P-3m1", "property": "band gap under pressure", "method": {"name": "r²SCAN+rVV10, from cells of slightly less and more volume with the shape and atoms relaxed, at 0 K", "program": "dft", "known_error": "In our tests of r²SCAN on nine mostly stiff crystals without moments, the gap's dE/d ln V was on average 1.0 eV from the measured one and its dE/dP 7 meV per GPa, though a soft crystal's error per GPa can be many times that."}, "notes": ["The slopes leave out spin–orbit coupling, which can change them.", "The remaining notes are on the crystal's structure and ground state.", "The gap of a halide in r²SCAN+rVV10 is typically 25 to 35% too narrow, by our tests.", "With spin–orbit coupling a gap in r²SCAN+rVV10 is usually too narrow, so it needn't be nearer the real one than the gap without."], "values": {"gap_slope_with_pressure_meV_per_GPa": 190, "gap_slope_with_log_volume_eV": -2.26, "least_direct_gap_slope_with_log_volume_eV": -2.26, "hydrostatic_bulk_modulus_GPa": 11.9}, "structure": {"cell": {"a": 5.234, "c": 13.061}, "sites": [["Cs", "2d", "1/3", "2/3", 0.322], ["K", "1a", 0, 0, 0], ["I", "1b", 0, 0, 0.5], ["I", "2d", "1/3", "2/3", 0.8563]], "relaxed_in": "r²SCAN+rVV10", "starting_structure": "a calculated one from the Open Quantum Materials Database"}, "ground_state": {"method": "r²SCAN+rVV10", "program": "dft", "energy_above_hull_meV_per_atom": 34, "band_gap_eV": 4.41, "band_gap_with_spin_orbit_eV": 4.1, "magnetic_order": "none"}, "notes_on_the_results": {"notes": ["With 2% less and more volume (steps of 0.02 in ln V), and the shape and atoms relaxed, the pressure changes by +0.25 and −0.23 GPa, which is a bulk modulus of 11.9 GPa. Each 1% of volume changes a by 0.39% and c by 0.22%.", "The r²SCAN+rVV10 gap changes by +45 meV when squeezed and by −45 meV when stretched, so dE/d ln V is −2.26 eV and dE/dP is 189.8 meV per GPa.", "The gap stays direct, so the least direct gap has nearly the same slope."]}, "run_times": {"this_property": ["r²SCAN+rVV10 relaxation in a fixed cell, 5 runs (6 atoms, 144 k-points): from 5 s to 12 s (both of those: 1 step) on 16 vCPUs (Intel Xeon), summing to 42 s.", "r²SCAN+rVV10 single point with band energies, 3 runs (6 atoms, 36 k-points, bands at 14 k-points): 13 s each on 4 vCPUs (Intel Xeon), summing to 39 s.", "Together these used 14 vCPU-minutes."]}}